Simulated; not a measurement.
{"formula": "ZrCl2", "space_group": "P-1", "property": "altermagnetism and spin splitting", "method": {"name": "r²SCAN+rVV10", "program": "dft", "known_error": "Its classing of a given order agreed with a second analysis for all 137 antiferromagnets in our tests, so it is as sure as the calculated order and structure."}, "notes": ["These values belong to the calculated collinear order, which may well not be the real one, and another order would have others.", "The remaining notes are on the crystal's structure and ground state.", "The crystal lies 77 meV per atom above another structure of this formula, a measured one (COD 1530902) in space group R3m.", "r²SCAN+rVV10 can choose the wrong magnetic order, or give one to a crystal that really has none."], "caution": "The crystal's structure or ground state is in some doubt; see the notes after the results.", "structure": {"cell": {"a": 7.891, "b": 8.072, "c": 8.145, "alpha": 107.72, "beta": 107.89, "gamma": 107.04}, "sites": [["Zr", "2i", 0.0358, 0.1108, 0.3145], ["Zr", "2i", 0.1091, 0.3173, 0.0375], ["Zr", "2i", 0.2796, 0.0323, 0.0955], ["Cl", "2i", 0.0794, 0.2283, 0.6873], ["Cl", "2i", 0.15, 0.4617, 0.3783], ["Cl", "2i", 0.2361, 0.6938, 0.0826], ["Cl", "2i", 0.3172, 0.9246, 0.7797], ["Cl", "2i", 0.3803, 0.1497, 0.4525], ["Cl", "2i", 0.4604, 0.3764, 0.1519]], "relaxed_in": "r²SCAN+rVV10", "starting_structure": "a calculated one from the Materials Project"}, "values": {"is_altermagnet": false, "largest_spin_moment_within_a_sphere_μB": 0.17}, "ground_state": {"method": "r²SCAN+rVV10", "program": "dft", "energy_above_hull_meV_per_atom": 77, "magnetic_order": "antiferromagnetic", "kind_of_order_is_decided_in_this_method": false}, "notes_on_the_results": {"notes": ["In the calculated order, spins are parallel out to 3.28 Å, and opposed in all of the Zr1–Zr2 pairs at 3.33 Å and in all of the Zr2–Zr2 pairs at 3.93 Å. An element's sites are numbered as they come in the structure. The real crystal's pattern can be another.", "It isn't an altermagnet, since an inversion takes one spin's atoms to the other's, which makes the two spins' bands the same at every k-point. None of the orders that were searched is one.", "The remaining notes are on the crystal's structure and ground state.", "The crystal's relaxation began in space group R-3 with 18 atoms in the primitive cell, and didn't keep that symmetry.", "Against the structure on which the magnetic orders were first compared, the lowest one's relaxation strains the crystal by up to 1.9% and shifts atoms by up to 0.19 Å.", "Where a spin is spread over several atoms, as here, the gap in r²SCAN+rVV10 was typically about half of HSE06's in our tests."]}}